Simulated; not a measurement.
{"what": "Decomposition of CH3NHCH2CH2N(CH3)CH3 in the gas", "formula": "C5H14N2", "about": "The first step by which one uncharged molecule falls into two, in the gas, which competes with atomic layer deposition. Routes of several steps, chains of radicals, reactions between molecules and those on surfaces weren't searched, and any of them can be far faster. The molecule is a precursor, a co-reactant or a possible by-product of a cycle that deposits a conductor, and may never have been made. Formulas show which atoms are joined, and no multiple bonds.", "method": {"program": "The DFT code, in Gaussian basis sets, with all electrons and scalar relativity (X2C), but for the values that are marked as in plane waves.", "search": "The learned potential OrbMol-v2 searched each species' shapes, conformers and spins. It also ranked the breaking of every bond outside a ring, and the usual eliminations, in which an atom or group moves through a ring of up to six to another that then leaves. It sought the saddles of up to six with low products. DFT followed the loss of each ligand from a metal, and what the potential found likeliest of the rest. Retro-ene steps, those that break two bonds of a ring, and most within one alkyl group weren't searched.", "structures": "The lowest few forms of each low spin, and the saddles, were relaxed in PBE0-D3(BJ), which also gave the harmonic vibrations. That used x2c-TZVPPall on C and H, and the energies' basis on other atoms.", "energies": "Single points on those structures, each with a search for lower electronic states, in x2c-TZVPPall (quadruple zeta from K on) with added diffuse functions, and with no counterpoise correction. Open shells are unrestricted, and so is a singlet where that lowers it. Each species has the spin that is lowest in ωB97M-V, which is the main method, and a saddle has the molecule's. ωB97M(2) is a double hybrid, which can fail badly for a partly filled d shell.", "CCSD(T)": "On restricted Hartree–Fock orbitals, in x2c-TZVPPall, plus MP2's change on going to x2c-QZVPPall with added diffuse functions. Hf to Hg instead have cc-pwCVTZ-PP and cc-pwCVQZ-PP, with core potentials. The valence is correlated, with any shells just under it. It isn't extrapolated to a complete basis.", "plane_waves": "Four functionals that are used on metals' surfaces are shown for comparison, and enter no rate. They are PAW single points on the same structures and spins, with 10 Å or more between periodic images, and cutoffs centred on 510 or 570 eV. RPBE has no dispersion, and optB88-vdW is close kin to rev-vdW-DF2, so their agreement shows little.", "thermal_terms": "An ideal gas of rigid rotors with unscaled harmonic vibrations, in one conformer. The entropy of modes under about 100 cm⁻¹ is damped by Grimme's formula. All the methods share these terms, and the spin–orbit shift.", "charges_and_bond_orders": "Intrinsic charges come from the DFT code's own form of intrinsic atomic orbitals, and bond orders are Wiberg–Mayer indices in similar orbitals.", "rates": "A channel with a saddle has transition-state theory's rate, with no tunnelling. One without is a rough ceiling, as no path was calculated: the equilibrium constant, times the rate at which its products would rejoin at every collision of hard spheres 5 Å across. That ceiling and kT/h cap every channel. A barrier to rejoining, a change of spin or the need to line up can make the real rate lower by powers of ten. Each is then slowed to 100 Pa of N2 by Lindemann and Hinshelwood's formula, with strong collisions and harmonic states. They're forward rates alone, and an error of 10 kJ/mol changes one 8-fold at 300 °C. The shared entropies' error can be tenfold too, and isn't in the spread."}, "check_against_measurements": "On 36 measured main-group bond enthalpies (nearly all to H, halogens or alkyls, and none of them to Ga or In), ωB97M-V is off by a mean of 10 kJ/mol (3.1%), and passes the marks that were set beforehand. A check on 9 measured activation energies (of β-hydride elimination from alkyls of B, Al and Ga, and of the decay of SiH4, Si2H6 and GeH4) missed its marks, as only 5 gave a saddle in PBE0. With ωB97M-V added for such saddles, 9 of the same cases give one, and ωB97M-V is off by a mean of 10 kJ/mol (6.3%), and most on Si2H6, whose saddle lies under its products. Its changes between like molecules are 83% off, and too few are clear for a verdict. Those had too few cases like this molecule's fastest channel to check it. Against 5 measured rates of silanes' and aluminium alkyls' eliminations at high pressure, the rates were off by a mean factor of 18.1 in ωB97M-V, 19.8 in PBE0-D3(BJ) and 86.0 in r²SCAN-D4. As free-energy barriers, in ωB97M-V, 8 differences between them of over 0.2 eV (0.68 on average) were 29% off, and 100% had the right sign. So ωB97M-V missed our pass mark (tenfold, with differences under 50% off and 85% right in sign). No transition metal's rate was checked, nor the slowing at low pressure.", "searched": {"starts_of_the_molecule": 40, "channels_ranked_by_the_learned_potential": 14, "saddles_sought": 4, "saddles_that_it_found": 4}, "channels": [{"reaction": "CH3NHCH2CH2N(CH3)CH3 → CH3N(CH2)CH3 + CH3NHCH2", "how": "a covalent bond breaks", "products_less_the_molecule": {"enthalpy_at_298_K_kJ_per_mol": {"ωB97M-V": 295.3, "PBE0-D3(BJ)": 282.2, "r²SCAN-D4": 264.3, "ωB97M(2)": 303.8, "CCSD(T)": 303.6}, "agreement": "They agree on its sign, and span 39 kJ/mol, or 13% of ωB97M-V's.", "the_same_in_plane_waves": {"rev-vdW-DF2": 273.0, "r²SCAN+rVV10": 266.5, "optB88-vdW": 268.9, "RPBE": 235.7}, "PBE0-D3(BJ)_entropy_at_298_K_and_1_bar_J_per_mol_K": 199}, "ceiling_on_the_forward_rate_at_300_°C": {"log10_per_s_in_100_Pa_of_N2": {"ωB97M-V": -6.3, "PBE0-D3(BJ)": -5.1, "r²SCAN-D4": -3.5, "ωB97M(2)": -7.1, "CCSD(T)": -7.1}, "in_ωB97M-V": {"at_high_pressure": {"log10_per_s": -6.3, "Arrhenius_energy_kJ_per_mol": 299, "log10_of_the_prefactor_per_s": 21.0}, "log10_of_the_share_of_10_Pa_of_this_reactant_that_this_step_alone_would_split_at_equilibrium": -6.1}}}, {"reaction": "CH3NHCH2CH2N(CH3)CH3 → CH3NHCH2CH2NCH3 + CH3", "how": "a covalent bond breaks", "products_less_the_molecule": {"enthalpy_at_298_K_kJ_per_mol": {"ωB97M-V": 314.3, "PBE0-D3(BJ)": 302.2, "r²SCAN-D4": 275.2, "ωB97M(2)": 321.4, "CCSD(T)": 314.6}, "agreement": "They agree on its sign, and span 46 kJ/mol, or 15% of ωB97M-V's.", "the_same_in_plane_waves": {"rev-vdW-DF2": 308.2, "r²SCAN+rVV10": 277.8, "optB88-vdW": 299.5, "RPBE": 263.2}, "PBE0-D3(BJ)_entropy_at_298_K_and_1_bar_J_per_mol_K": 179}, "ceiling_on_the_forward_rate_at_300_°C": {"log10_per_s_in_100_Pa_of_N2": {"ωB97M-V": -9.2, "PBE0-D3(BJ)": -8.1, "r²SCAN-D4": -5.6, "ωB97M(2)": -9.9, "CCSD(T)": -9.2}, "in_ωB97M-V": {"at_high_pressure": {"log10_per_s": -9.2, "Arrhenius_energy_kJ_per_mol": 315, "log10_of_the_prefactor_per_s": 19.5}, "log10_of_the_share_of_10_Pa_of_this_reactant_that_this_step_alone_would_split_at_equilibrium": -7.6}}}, {"reaction": "CH3NHCH2CH2N(CH3)CH3 → CH3NHCHCH2 + HN(CH3)2", "how": "H moves from C to N through a ring of 4 atoms, and the bond between that N and C breaks", "products_less_the_molecule": {"enthalpy_at_298_K_kJ_per_mol": {"ωB97M-V": 45.5, "PBE0-D3(BJ)": 49.5, "r²SCAN-D4": 40.5, "ωB97M(2)": 49.9, "CCSD(T)": 48.9}, "agreement": "They agree on its sign, and span 9 kJ/mol, or 21% of ωB97M-V's.", "the_same_in_plane_waves": {"rev-vdW-DF2": 39.1, "r²SCAN+rVV10": 44.0, "optB88-vdW": 37.0, "RPBE": 4.3}, "PBE0-D3(BJ)_entropy_at_298_K_and_1_bar_J_per_mol_K": 179}, "saddle": {"notes": "It's the lowest of 24 tries with the learned potential, refined in PBE0-D3(BJ). Only the potential's own saddle, which lies close by, was followed downhill to both sides.", "over_the_molecule": {"enthalpy_at_298_K_kJ_per_mol": {"ωB97M-V": 259.1, "PBE0-D3(BJ)": 253.4, "r²SCAN-D4": 249.9, "ωB97M(2)": 260.8, "CCSD(T)": 260.1}, "agreement": "They agree on its sign, and span 11 kJ/mol, or 4% of ωB97M-V's.", "the_same_in_plane_waves": {"rev-vdW-DF2": 236.7, "r²SCAN+rVV10": 249.8, "optB88-vdW": 241.6, "RPBE": 241.8}, "PBE0-D3(BJ)_entropy_at_298_K_and_1_bar_J_per_mol_K": -6}, "in_PBE0-D3(BJ)": {"imaginary_wavenumber_cm⁻¹": 1005, "breaking": [{"bond": "C–H", "length_Å": 1.724, "PBE0_order": 0.3}, {"bond": "C–N", "length_Å": 1.536, "PBE0_order": 0.86}], "forming": [{"bond": "N–H", "length_Å": 1.148, "PBE0_order": 0.54}], "atoms_Å": "C 0.000 0.000 0.000; H -0.576 0.890 -0.270; H -0.305 -0.296 1.009; H 1.061 0.297 0.029; N -0.269 -1.062 -0.949; H 0.121 -1.926 -0.605; C 0.203 -0.812 -2.299; H 1.166 -0.282 -2.324; H -0.552 -1.876 -3.426; C -0.825 -0.130 -3.151; H -0.372 0.466 -3.944; H -1.618 0.448 -2.663; N -1.484 -1.340 -3.828; C -1.659 -1.258 -5.273; H -0.696 -1.032 -5.730; H -2.374 -0.474 -5.531; H -2.024 -2.211 -5.655; C -2.674 -1.803 -3.112; H -2.967 -2.784 -3.486; H -2.414 -1.862 -2.055; H -3.499 -1.102 -3.253"}}, "forward_rate_at_300_°C": {"log10_per_s_in_100_Pa_of_N2": {"ωB97M-V": -10.8, "PBE0-D3(BJ)": -10.3, "r²SCAN-D4": -10.0, "ωB97M(2)": -11.0, "CCSD(T)": -10.9}, "in_ωB97M-V": {"at_high_pressure": {"log10_per_s": -10.8, "Arrhenius_energy_kJ_per_mol": 264, "log10_of_the_prefactor_per_s": 13.3}, "log10_of_the_share_of_10_Pa_of_this_reactant_that_this_step_alone_would_split_at_equilibrium": 0.0}}}, {"reaction": "CH3NHCH2CH2N(CH3)CH3 → CH3N(CH3)CHCH2 + CH3NH2", "how": "H moves from C to N through a ring of 4 atoms, and the bond between that N and C breaks", "products_less_the_molecule": {"enthalpy_at_298_K_kJ_per_mol": {"ωB97M-V": 41.3, "PBE0-D3(BJ)": 45.9, "r²SCAN-D4": 36.3, "ωB97M(2)": 44.3, "CCSD(T)": 42.6}, "agreement": "They agree on its sign, and span 10 kJ/mol, or 23% of ωB97M-V's.", "the_same_in_plane_waves": {"rev-vdW-DF2": 34.5, "r²SCAN+rVV10": 39.7, "optB88-vdW": 32.2, "RPBE": 3.5}, "PBE0-D3(BJ)_entropy_at_298_K_and_1_bar_J_per_mol_K": 176}, "saddle": {"notes": "It's the lowest of 24 tries with the learned potential, refined in PBE0-D3(BJ). Only the potential's own saddle, which lies close by, was followed downhill to both sides.", "over_the_molecule": {"enthalpy_at_298_K_kJ_per_mol": {"ωB97M-V": 264.4, "PBE0-D3(BJ)": 258.2, "r²SCAN-D4": 254.7, "ωB97M(2)": 266.3, "CCSD(T)": 265.9}, "agreement": "They agree on its sign, and span 12 kJ/mol, or 4% of ωB97M-V's.", "the_same_in_plane_waves": {"rev-vdW-DF2": 238.3, "r²SCAN+rVV10": 254.3, "optB88-vdW": 243.9, "RPBE": 246.1}, "PBE0-D3(BJ)_entropy_at_298_K_and_1_bar_J_per_mol_K": -8}, "in_PBE0-D3(BJ)": {"imaginary_wavenumber_cm⁻¹": 1005, "breaking": [{"bond": "C–H", "length_Å": 1.747, "PBE0_order": 0.29}, {"bond": "C–N", "length_Å": 1.531, "PBE0_order": 0.88}], "forming": [{"bond": "N–H", "length_Å": 1.141, "PBE0_order": 0.56}], "atoms_Å": "C 0.000 0.000 0.000; H -0.340 -0.925 -0.465; H 1.083 0.087 -0.077; H -0.293 0.011 1.049; N -0.641 1.099 -0.730; H -0.342 2.012 -0.391; C -2.154 0.947 -0.905; H -2.537 0.415 -0.026; H -2.573 1.954 -0.930; C -2.211 0.278 -2.239; H -0.626 0.905 -1.854; H -3.009 0.681 -2.883; N -2.260 -1.170 -2.138; C -1.712 -1.804 -3.312; H -0.692 -1.455 -3.471; H -2.287 -1.574 -4.227; H -1.706 -2.892 -3.189; C -3.590 -1.675 -1.871; H -3.577 -2.763 -1.748; H -3.980 -1.237 -0.950; H -4.298 -1.430 -2.684"}}, "forward_rate_at_300_°C": {"log10_per_s_in_100_Pa_of_N2": {"ωB97M-V": -11.4, "PBE0-D3(BJ)": -10.8, "r²SCAN-D4": -10.5, "ωB97M(2)": -11.6, "CCSD(T)": -11.5}, "in_ωB97M-V": {"at_high_pressure": {"log10_per_s": -11.4, "Arrhenius_energy_kJ_per_mol": 270, "log10_of_the_prefactor_per_s": 13.2}, "log10_of_the_share_of_10_Pa_of_this_reactant_that_this_step_alone_would_split_at_equilibrium": 0.0}}}, {"reaction": "CH3NHCH2CH2N(CH3)CH3 → CH3N(CH3)CH2CH2NCH2 + H2", "how": "H moves from C to H through a ring of 4 atoms, and the bond between that H and N breaks", "products_less_the_molecule": {"enthalpy_at_298_K_kJ_per_mol": {"ωB97M-V": 102.6, "PBE0-D3(BJ)": 114.7, "r²SCAN-D4": 101.5, "ωB97M(2)": 101.7, "CCSD(T)": 96.3}, "agreement": "They agree on its sign, and span 18 kJ/mol, or 18% of ωB97M-V's.", "the_same_in_plane_waves": {"rev-vdW-DF2": 85.6, "r²SCAN+rVV10": 102.2, "optB88-vdW": 80.7, "RPBE": 78.9}, "PBE0-D3(BJ)_entropy_at_298_K_and_1_bar_J_per_mol_K": 118}, "saddle": {"notes": "It's the lowest of 40 tries with the learned potential, refined in PBE0-D3(BJ). Only the potential's own saddle, which lies close by, was followed downhill to both sides.", "over_the_molecule": {"enthalpy_at_298_K_kJ_per_mol": {"ωB97M-V": 292.0, "PBE0-D3(BJ)": 275.4, "r²SCAN-D4": 260.7, "ωB97M(2)": 291.5, "CCSD(T)": 289.1}, "agreement": "They agree on its sign, and span 31 kJ/mol, or 11% of ωB97M-V's.", "the_same_in_plane_waves": {"rev-vdW-DF2": 244.4, "r²SCAN+rVV10": 260.0, "optB88-vdW": 247.4, "RPBE": 262.6}, "PBE0-D3(BJ)_entropy_at_298_K_and_1_bar_J_per_mol_K": -22}, "in_PBE0-D3(BJ)": {"imaginary_wavenumber_cm⁻¹": 1178, "breaking": [{"bond": "C–H", "length_Å": 1.563, "PBE0_order": 0.39}, {"bond": "N–H", "length_Å": 2.295, "PBE0_order": 0.02}], "forming": [{"bond": "H–H", "length_Å": 1.122, "PBE0_order": 0.31}], "atoms_Å": "C 0.000 0.000 0.000; H -0.960 0.510 -0.062; H -0.607 -1.426 -0.204; H 0.284 -0.281 1.025; N 0.914 0.324 -0.887; H 0.119 -1.827 -0.960; C 2.145 -0.389 -0.693; H 3.019 0.251 -0.868; H 2.246 -0.789 0.333; C 2.204 -1.541 -1.686; H 2.905 -2.321 -1.378; H 2.512 -1.192 -2.675; N 0.843 -2.147 -1.849; C 0.877 -3.608 -1.813; H 1.290 -3.933 -0.859; H 1.489 -3.997 -2.629; H -0.138 -3.991 -1.906; C 0.162 -1.657 -3.054; H -0.873 -1.997 -3.032; H 0.192 -0.570 -3.025; H 0.656 -2.044 -3.949"}}, "forward_rate_at_300_°C": {"log10_per_s_in_100_Pa_of_N2": {"ωB97M-V": -14.6, "PBE0-D3(BJ)": -13.1, "r²SCAN-D4": -11.7, "ωB97M(2)": -14.6, "CCSD(T)": -14.3}, "in_ωB97M-V": {"at_high_pressure": {"log10_per_s": -14.6, "Arrhenius_energy_kJ_per_mol": 298, "log10_of_the_prefactor_per_s": 12.6}, "log10_of_the_share_of_10_Pa_of_this_reactant_that_this_step_alone_would_split_at_equilibrium": 0.0}}}], "these_channels_together": {"conditions": "10 Pa of the vapour in 100 Pa of N2. In ωB97M-V at 300 °C the fastest is CH3NHCH2CH2N(CH3)CH3 → CH3N(CH2)CH3 + CH3NHCH2, which has only a ceiling. It's for single molecules, with no oligomer counted.", "fastest_of_them_at_300_°C": "the same in every method", "log10_of_the_ceiling_on_the_forward_rate_per_s": {"100 °C": {"ωB97M-V": -20.9, "PBE0-D3(BJ)": -19.1, "r²SCAN-D4": -16.6, "ωB97M(2)": -22.1, "CCSD(T)": -22.1}, "200 °C": {"ωB97M-V": -12.1, "PBE0-D3(BJ)": -10.6, "r²SCAN-D4": -8.7, "ωB97M(2)": -13.0, "CCSD(T)": -13.0}, "300 °C": {"ωB97M-V": -6.3, "PBE0-D3(BJ)": -5.1, "r²SCAN-D4": -3.5, "ωB97M(2)": -7.1, "CCSD(T)": -7.1}, "400 °C": {"ωB97M-V": -2.3, "PBE0-D3(BJ)": -1.3, "r²SCAN-D4": 0.1, "ωB97M(2)": -2.9, "CCSD(T)": -2.9}}, "spread_across_methods_in_powers_of_ten": {"100 °C": 5.5, "200 °C": 4.4, "300 °C": 3.6, "400 °C": 3.1}, "°C_at_which_the_ceiling_on_the_forward_rate_reaches_0.01_per_s": {"ωB97M-V": 410, "PBE0-D3(BJ)": 380, "r²SCAN-D4": 340, "ωB97M(2)": 425, "CCSD(T)": 425}, "°C_at_which_CH3NHCH2CH2N(CH3)CH3 → CH3N(CH2)CH3 + CH3NHCH2_alone_would_split_1%_of_10_Pa_of_its_reactant_at_equilibrium": {"ωB97M-V": 540, "PBE0-D3(BJ)": 505, "r²SCAN-D4": 460, "ωB97M(2)": 565, "CCSD(T)": 565}}, "species": [{"species": "CH3NHCH2CH2N(CH3)CH3", "spin_in_ωB97M-V": "singlet", "in_PBE0-D3(BJ)": {"bond_lengths_Å": {"C–H": [1.09, 1.1], "C–N": [1.44, 1.45], "N–H": [1.01], "C–C": [1.52]}, "dipole_moment_D": 0.42, "highest_filled_level_eV": -6.19, "orbital_gap_eV": 6.02, "zero_point_energy_kJ_per_mol": 511.8, "entropy_at_298_K_J_per_mol_K": 390, "atoms_Å": "C 0.000 0.000 0.000; H 0.573 -0.794 0.486; H 0.600 0.910 0.038; H -0.913 0.163 0.596; N -0.254 -0.364 -1.376; H -0.660 0.421 -1.868; C -1.116 -1.517 -1.508; H -0.638 -2.344 -0.974; H -2.109 -1.375 -1.048; C -1.300 -1.869 -2.972; H -0.324 -2.165 -3.397; H -1.610 -0.964 -3.506; N -2.316 -2.875 -3.201; C -1.955 -4.157 -2.641; H -1.840 -4.088 -1.560; H -1.014 -4.554 -3.063; H -2.747 -4.879 -2.845; C -2.606 -2.999 -4.609; H -3.413 -3.718 -4.759; H -2.930 -2.036 -5.008; H -1.735 -3.337 -5.199"}}, {"species": "CH3NHCH2", "spin_in_ωB97M-V": "doublet", "in_PBE0-D3(BJ)": {"bond_lengths_Å": {"C–H": [1.08, 1.09, 1.1], "C–N": [1.38, 1.44], "N–H": [1.01]}, "atoms_Å": "C 0.000 0.000 0.000; H -0.625 0.820 -0.322; H 0.407 0.012 1.002; N 0.753 -0.630 -0.965; H 0.321 -0.675 -1.873; C 1.496 -1.812 -0.607; H 0.852 -2.653 -0.315; H 2.151 -1.583 0.237; H 2.123 -2.123 -1.442"}}, {"species": "CH3N(CH2)CH3", "spin_in_ωB97M-V": "doublet", "in_PBE0-D3(BJ)": {"bond_lengths_Å": {"C–H": [1.08, 1.09, 1.1], "C–N": [1.37, 1.44]}, "atoms_Å": "C 0.000 0.000 0.000; H 0.278 0.872 -0.575; H 0.413 -0.136 0.989; N -0.320 -1.135 -0.704; C -0.964 -0.959 -1.979; H -2.025 -0.686 -1.873; H -0.462 -0.167 -2.537; H -0.900 -1.882 -2.557; C -0.788 -2.267 0.051; H -0.162 -2.404 0.933; H -0.727 -3.170 -0.558; H -1.830 -2.141 0.384"}}, {"species": "CH3", "spin_in_ωB97M-V": "doublet", "in_PBE0-D3(BJ)": {"bond_lengths_Å": {"C–H": [1.08]}, "atoms_Å": "C 0.000 0.000 0.000; H 0.208 0.568 0.894; H -0.318 -1.029 0.076; H 0.110 0.460 -0.970"}}, {"species": "CH3NHCH2CH2NCH3", "spin_in_ωB97M-V": "doublet", "in_PBE0-D3(BJ)": {"bond_lengths_Å": {"C–H": [1.09, 1.1], "C–N": [1.43, 1.44], "C–C": [1.51], "N–H": [1.01]}, "atoms_Å": "C 0.000 0.000 0.000; H -0.750 -0.181 -0.784; H -0.246 0.929 0.514; H 0.962 0.128 -0.519; N 0.058 -1.088 0.920; C 0.358 -2.331 0.282; H -0.378 -2.539 -0.511; H 1.337 -2.256 -0.220; C 0.391 -3.466 1.282; H -0.609 -3.567 1.738; H 0.600 -4.405 0.760; N 1.427 -3.234 2.261; H 1.290 -2.307 2.645; C 1.439 -4.217 3.318; H 1.706 -5.195 2.908; H 2.194 -3.955 4.060; H 0.471 -4.328 3.834"}}, {"species": "CH3NHCHCH2", "spin_in_ωB97M-V": "singlet", "in_PBE0-D3(BJ)": {"bond_lengths_Å": {"C–H": [1.08, 1.09, 1.1], "C–C": [1.34], "C–N": [1.37, 1.44], "N–H": [1.0]}, "atoms_Å": "C 0.000 0.000 0.000; H 0.564 0.742 0.549; H 0.554 -0.728 -0.573; C -1.336 -0.030 -0.009; H -1.855 -0.797 -0.576; N -2.180 0.857 0.608; H -3.105 0.517 0.797; C -1.658 1.824 1.531; H -0.992 2.518 1.011; H -2.478 2.401 1.956; H -1.087 1.364 2.348"}}, {"species": "HN(CH3)2", "spin_in_ωB97M-V": "singlet", "in_PBE0-D3(BJ)": {"bond_lengths_Å": {"C–H": [1.09, 1.1], "C–N": [1.45], "N–H": [1.01]}, "atoms_Å": "C 0.000 0.000 0.000; H -0.868 -0.658 0.091; H -0.229 0.743 -0.765; H 0.844 -0.614 -0.354; N 0.241 0.653 1.266; H 0.952 1.363 1.157; C 0.626 -0.271 2.308; H 1.496 -0.897 2.051; H -0.209 -0.944 2.522; H 0.853 0.274 3.225"}}, {"species": "CH3N(CH3)CHCH2", "spin_in_ωB97M-V": "singlet", "in_PBE0-D3(BJ)": {"bond_lengths_Å": {"C–H": [1.08, 1.09, 1.1], "C–C": [1.34], "C–N": [1.37, 1.44]}, "atoms_Å": "C 0.000 0.000 0.000; H -0.305 0.300 0.993; H 0.945 -0.514 -0.099; C -0.746 0.217 -1.088; H -0.373 -0.089 -2.061; N -2.002 0.771 -1.144; C -2.552 1.302 0.071; H -3.590 1.592 -0.099; H -2.532 0.541 0.852; H -1.999 2.181 0.436; C -2.360 1.474 -2.350; H -1.958 2.497 -2.382; H -3.447 1.532 -2.437; H -1.978 0.932 -3.216"}}, {"species": "CH3NH2", "spin_in_ωB97M-V": "singlet", "in_PBE0-D3(BJ)": {"bond_lengths_Å": {"C–H": [1.09, 1.1], "C–N": [1.45], "N–H": [1.01]}, "atoms_Å": "C 0.000 0.000 0.000; H 1.076 0.137 0.119; H -0.432 -0.149 0.999; H -0.143 -0.922 -0.567; N -0.548 1.117 -0.752; H -1.544 1.007 -0.885; H -0.416 1.985 -0.251"}}, {"species": "CH3N(CH3)CH2CH2NCH2", "spin_in_ωB97M-V": "singlet", "in_PBE0-D3(BJ)": {"bond_lengths_Å": {"C–H": [1.09, 1.1], "C–N": [1.26, 1.44, 1.45], "C–C": [1.52]}, "atoms_Å": "C 0.000 0.000 0.000; H -0.769 0.596 0.509; H 0.739 -0.502 0.622; N 0.059 -0.124 -1.249; C -0.913 0.586 -2.041; H -1.334 -0.112 -2.770; H -1.744 0.973 -1.432; C -0.241 1.717 -2.807; H -0.920 2.064 -3.606; H 0.645 1.303 -3.293; N 0.176 2.809 -1.954; C -0.926 3.655 -1.566; H -1.392 4.164 -2.429; H -0.577 4.419 -0.869; H -1.700 3.075 -1.061; C 1.235 3.584 -2.554; H 0.926 4.083 -3.490; H 1.565 4.358 -1.858; H 2.087 2.940 -2.775"}}, {"species": "H2", "spin_in_ωB97M-V": "singlet", "in_PBE0-D3(BJ)": {"bond_lengths_Å": {"H–H": [0.74]}, "atoms_Å": "H 0.000 0.000 0.000; H -0.017 0.678 -0.309"}}], "relaxed_again_in_plane_waves": {"method": "From the same search, relaxed in rev-vdW-DF2 with the spin held, and with vibrations by finite differences. Its entropy is harmonic, at 1 bar, with softer modes raised to 50 cm⁻¹.", "species": [{"species": "CH3NHCH2CH2N(CH3)CH3", "in_rev-vdW-DF2": {"spin": "singlet", "entropy_at_298_K_J_per_mol_K": 392, "wavenumbers_cm⁻¹_(imaginary_as_negative)": "67 81 130 154 244 251 262 320 328 373 470 484 748 803 843 963 1008 1030 1038 1058 1083 1103 1117 1141 1150 1218 1230 1257 1279 1309 1371 1391 1407 1418 1431 1434 1435 1440 1446 1450 1458 1464 1470 2798 2799 2813 2824 2837 2931 2952 2961 2969 2982 3014 3015 3027 3389"}}]}, "run_times": ["search over shapes, conformers and spins, with the learned potential OrbMol-v2, 11 runs (2 to 21 atoms): 13 to 59 s each on 4 vCPUs (AMD EPYC, Intel Xeon).", "rev-vdW-DF2 relaxations and vibrations in plane waves, in the DFT code (21 atoms): 1,419 s on 8 vCPUs (AMD EPYC).", "single points in four functionals in plane waves, in the DFT code, in which at least one calculation stopped for want of memory, 3 runs (21 atoms): 76 to 108 s each on 8 vCPUs (AMD EPYC).", "single points in four functionals in plane waves, in the DFT code, 3 runs (21 atoms): 69 to 133 s each on 16 vCPUs (AMD EPYC).", "PBE0-D3(BJ) relaxations and vibrations, in the DFT code, 3 runs (17 to 21 atoms): 72 to 95 s each on 8 vCPUs (AMD EPYC).", "single points in four functionals, with PBE0's charges and bond orders, in the DFT code, 6 runs (17 to 21 atoms): 47 to 104 s each on 8 vCPUs (AMD EPYC).", "survey of the ways to fall apart, with the learned potential OrbMol-v2 (21 atoms): 55 s on 4 vCPUs (AMD EPYC).", "CCSD(T) in a triple-zeta basis, and MP2 in a quadruple-zeta one, in the DFT code, 7 runs (14 to 21 atoms): 32 to 556 s each on 16 vCPUs (AMD EPYC).", "PBE0-D3(BJ) relaxations and vibrations, in the DFT code, 8 runs (2 to 14 atoms): 4 to 70 s each on 4 vCPUs (AMD EPYC).", "single points in four functionals, with PBE0's charges and bond orders, in the DFT code, 8 runs (2 to 14 atoms): 6 to 96 s each on 4 vCPUs (AMD EPYC).", "CCSD(T) in a triple-zeta basis, and MP2 in a quadruple-zeta one, in the DFT code, 4 runs (9 to 12 atoms): 8 to 90 s each on 8 vCPUs (AMD EPYC).", "single points in four functionals in plane waves, in the DFT code, 12 runs (2 to 21 atoms): 44 to 224 s each on 8 vCPUs (AMD EPYC).", "CCSD(T) in a triple-zeta basis, and MP2 in a quadruple-zeta one, in the DFT code, 3 runs (2 to 7 atoms): 3 to 7 s each on 4 vCPUs (AMD EPYC).", "search for a saddle point, with the learned potential OrbMol-v2, 4 runs (21 atoms): 296 to 607 s each on 4 vCPUs (AMD EPYC).", "PBE0-D3(BJ) saddle search and vibrations, in the DFT code, 3 runs (21 atoms): 108 to 117 s each on 8 vCPUs (AMD EPYC)."]}